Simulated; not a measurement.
{"formula": "Cu2SiS3", "space_group": "Cc", "property": "Bader charges", "method": {"name": "r²SCAN, with Bader's analysis of the density", "program": "our DFT code", "known_error": "In our tests on over 100 crystals, our DFT code's and VASP's mean charges of an element differed by 0.01 e in the median, and by about 0.3 e at most, in perchlorates, where our DFT code's match a calculation with all the electrons."}, "notes": ["Sites are numbered by element in the order of the structure's list, and are given only where an element's atoms differ by 0.05 e or more.", "A Bader charge is not an oxidation state: in a salt it's usually smaller, and in an alloy it also counts how the atoms share the space.", "Our own script averages the atoms' charges, and gives any maximum of the density on a bond between two like atoms of a non-metal or metalloid to those atoms.", "The remaining notes are on the crystal's structure and ground state.", "A crystal with this formula and space group has been made, but this one began from another, predicted structure, and needn't have the same arrangement of atoms.", "r²SCAN puts Cu's and Ag's filled d levels too high, so such a compound's gap is typically 0.6 to 1.1 eV too narrow, and can close."], "caution": "The crystal's structure or ground state is in some doubt; see the notes after the results.", "structure": {"cell": {"a": 6.308, "b": 11.103, "c": 6.289, "beta": 71.7}, "sites": [["Cu", "4a", -0.0003, 0.0874, -0.0027], ["Cu", "4a", 0, 0.2549, 0.5], ["Si", "4a", 0.0215, 0.4152, 0.9771], ["S", "4a", 0.3716, 0.4158, 0.8803], ["S", "4a", 0.3868, 0.0757, 0.8526], ["S", "4a", 0.3821, 0.2387, 0.3797]], "relaxed_in": "r²SCAN", "starting_structure": "a calculated one from the Open Quantum Materials Database"}, "values": {"mean_charges_e": {"Cu": 0.55, "Si": 2.56, "S": -1.22}, "charges_of_unlike_sites_e": {"S1": -1.18, "S2": -1.28, "S3": -1.19}, "mean_basin_volumes_Å3": {"Cu": 13.4, "Si": 6.5, "S": 23.8}}, "ground_state": {"method": "r²SCAN", "program": "our DFT code", "energy_above_hull_meV_per_atom": 6, "magnetic_order": "none"}, "notes_on_the_results": {"notes": ["The remaining notes are on the crystal's structure and ground state.", "The crystal's relaxation moved far from the starting structure."]}, "run_times": {"this_property": ["Our DFT code, r²SCAN single point with Bader charges (12 atoms, 192 k-points): 21 s on 4 vCPUs (AMD EPYC)."]}}